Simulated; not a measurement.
{"material": "amorphous SiO₂/largely crystalline HfO₂ with an oxide layer of 75% Y and 25% Ge", "family": "dipole layers between amorphous silica and largely crystalline hafnia", "design": {"dopant": "Y", "codopant": "Ge", "share": 25}, "added_cations_1e14_per_cm2": {"Ge": 1.81, "Y": 5.44}, "method": "Learned potentials made this structure. NEP89 quenched the two films, and PET-MAD relaxed them, and then, with every mass set to 25 u, melted the middle of the stack at 5000 K, held it at 3200 K for 4.5 ps, cooled it to 1400 K in 9 ps and then to 100 K, and relaxed it. r²SCAN at 500 eV (PAW, Γ point, dipole correction) then relaxed it for up to 12 steps, towards 0.12 eV/Å. Atoms tagged 0 stayed where the potentials put them, and those tagged 2 moved as one body. The undoped stacks' and crystalline oxides' values were calculated beforehand in the DFT code, with the same PAW files. A threshold shift is the vacuum step of a blank, which is the same stack with a layer of HfO₂, less this stack's.", "check_against_measurements": "This method missed its check: for six elements, differences between mean shifts were 0.32 V off, where 0.25 was allowed and predicting no change gives 0.44. That supports a large change's direction, and not its size. The other quantities are unchecked. No measured shift was compared for Ge. Measured with Y alone, in other stacks: −0.14 V for 0.1 nm of its oxide, and −0.22 V for 0.7 nm (Zheng et al., IEEE Transactions on Electron Devices, 2022).", "limits": "There is no silicon channel, gate metal or fixed charge, and the layer was put at the interface by hand. The potentials have no explicit long-range electrostatics. PET-MAD's energies favour large dipoles more than r²SCAN's do, so it probably exaggerates differences between layers. The slab's free faces can set its gap. The melt's height is fixed by an assumed volume for each oxide, which the added thickness mostly repeats.", "note": "This is one small glass. Its step scatters from glass to glass by 0.6 to 1.2 V, depending on the layer, so only the mean of many is a prediction. A state's shares are as the DFT code divides it among the atoms, and another division would give other shares.", "zero_of_the_shifts": "The blank only adds HfO₂ to HfO₂, which should shift nothing, yet its vacuum step lies 0.26 ± 0.05 V from that of the stack with no layer, for an unknown cause. So the zero of these shifts is unsure by about that much, and those from the blank were mostly more negative than the measured ones.", "threshold_shift_of_all_cells_V": {"mean": -0.322, "standard_error": 0.075, "cells": 128, "mean_from_the_stack_with_no_layer": -0.057}, "r2SCAN": {"vacuum_step_hafnia_less_silica_eV": -1.089, "slab_gap_eV": 3.952, "highest_filled_state_shares": {"O": 0.96, "Si": 0.02, "Hf": 0.01, "Y": 0.02, "Ge": 0.0}, "lowest_empty_state_shares": {"O": 0.57, "Si": 0.01, "Hf": 0.21, "Y": 0.02, "Ge": 0.19}, "threshold_shift_V": -0.25, "largest_force_left_eV_per_angstrom": 0.116, "dopants": {"Ge": {"effective_coordination_number": 4.31, "oxygen_bond_angstrom": 1.802, "share_of_its_oxygens_on_Si": 0.0, "share_of_its_oxygens_on_Hf": 0.57}, "Y": {"effective_coordination_number": 5.37, "oxygen_bond_angstrom": 2.286, "share_of_its_oxygens_on_Si": 0.72, "share_of_its_oxygens_on_Hf": 0.32}}, "Si_O_Si_bridges": 40, "oxygens_on_one_Si": 16, "O_O_bonds": 0}, "structure_from_the_learned_potentials": {"cell_angstrom": [10.5, 10.5, 29.0], "elements": "O Si O O O O Si O O O Si O O O Si O O Si O Si O Si O O O Si O Si Si O Si Si O O O O Si O O O O O Si O O O O O Si Si Si Si O O O O O O O O Si O O Si Si Si O O Si O Si O Hf O O O Hf Hf Hf O O O Hf Hf O O O Hf Hf O O Hf O O O O Hf O O Hf Hf Hf O O O O O O Hf O Hf O O O O O Hf O Hf Hf O Hf O Hf O O O O O O Hf O Hf O O O O O Hf Hf O O O O O O O O O O O Y Ge O Y Y O O Y O Y Y O Ge O", "tags": "101011110110010110111010100010111101110000100001001010100100000101101100222222211122122112121111122112221122211121212121212121212211221212111211111111111111111111111", "positions_angstrom": [[4.376, 4.084, 12.212], [9.276, 6.598, 8.756], [0.981, 0.23, 10.437], [2.996, 5.014, 5.038], [7.567, 0.706, 13.632], [6.042, 7.031, 13.918], [8.057, 2.112, 14.243], [7.197, 8.959, 12.628], [1.563, 6.036, 6.77], [8.56, 6.005, 10.097], [0.334, 9.84, 11.654], [9.256, 2.443, 7.323], [2.486, 1.594, 8.763], [3.306, 10.033, 11.15], [8.118, 1.306, 7.212], [6.972, 0.795, 11.115], [2.924, 4.048, 9.978], [5.619, 5.34, 8.31], [2.907, 1.926, 11.355], [2.544, 0.729, 10.223], [6.85, 3.165, 14.649], [3.418, 9.474, 7.293], [5.042, 7.963, 10.757], [8.483, 7.932, 8.237], [4.091, 4.284, 18.087], [4.455, 5.193, 5.741], [5.246, 6.572, 5.379], [1.819, 4.564, 6.106], [1.557, 5.079, 15.095], [4.248, 5.209, 7.399], [3.796, 8.765, 10.24], [1.272, 4.114, 10.079], [2.597, 7.699, 9.882], [0.554, 3.322, 11.276], [0.328, 7.123, 8.702], [9.179, 2.71, 13.23], [7.749, 10.416, 12.228], [1.006, 5.673, 10.643], [0.644, 3.569, 8.61], [4.739, 2.2, 7.456], [10.146, 8.079, 6.328], [4.772, 8.794, 6.717], [7.358, 7.93, 13.9], [6.522, 4.073, 7.79], [7.016, 1.912, 6.178], [3.622, 9.763, 8.895], [6.17, 6.789, 7.837], [5.216, 2.467, 10.167], [5.922, 2.996, 6.699], [5.887, 7.631, 6.464], [6.788, 1.981, 10.021], [8.675, 8.676, 6.812], [3.466, 1.772, 15.387], [8.685, 10.321, 6.86], [9.268, 10.219, 11.67], [0.257, 4.085, 6.003], [2.465, 3.141, 6.627], [7.303, 5.181, 12.148], [2.119, 8.528, 7.146], [7.323, 1.287, 8.627], [10.026, 3.853, 7.456], [3.101, 0.407, 6.56], [5.366, 3.873, 5.439], [3.948, 3.185, 10.97], [0.922, 7.451, 7.208], [7.41, 4.911, 10.589], [7.697, 3.339, 10.248], [9.201, 5.213, 7.857], [1.737, 7.054, 11.079], [5.9, 5.31, 9.925], [3.167, 1.871, 7.308], [7.318, 8.254, 5.974], [9.701, 2.432, 22.432], [8.346, 9.436, 23.892], [3.096, 5.932, 23.902], [8.346, 5.931, 23.894], [9.714, 5.931, 22.425], [7.045, 4.179, 23.531], [9.714, 9.433, 22.423], [8.946, 4.894, 15.334], [4.075, 2.377, 20.315], [7.197, 6.076, 19.677], [1.799, 7.681, 23.532], [7.051, 7.682, 23.523], [1.897, 8.968, 19.276], [8.288, 0.696, 21.942], [5.896, 2.434, 23.96], [0.588, 9.37, 17.718], [8.224, 4.138, 19.794], [3.038, 4.174, 21.951], [6.228, 3.825, 19.522], [1.792, 0.684, 23.539], [9.228, 10.265, 17.609], [10.162, 7.525, 18.216], [6.949, 0.279, 18.979], [0.743, 6.308, 14.293], [5.613, 5.591, 18.481], [0.644, 2.432, 23.962], [5.567, 4.179, 22.147], [5.779, 1.946, 18.872], [7.33, 9.713, 17.089], [4.462, 5.932, 22.43], [0.318, 4.179, 22.149], [5.906, 5.937, 23.952], [7.66, 8.676, 15.386], [9.067, 4.744, 18.004], [3.05, 7.684, 21.948], [5.566, 0.686, 22.147], [4.45, 2.433, 22.439], [9.473, 2.54, 20.368], [2.636, 0.402, 19.855], [4.412, 5.915, 20.272], [5.907, 9.43, 23.953], [2.704, 9.817, 16.869], [5.577, 7.684, 22.136], [0.752, 0.646, 19.022], [7.045, 0.685, 23.531], [7.934, 2.485, 18.409], [4.461, 9.434, 22.432], [8.625, 7.558, 19.681], [3.088, 2.435, 23.92], [3.294, 7.664, 19.854], [8.289, 4.173, 21.943], [0.466, 5.362, 18.543], [0.655, 5.935, 23.956], [2.006, 6.139, 19.576], [3.095, 9.435, 23.904], [1.347, 3.681, 19.106], [0.318, 0.686, 22.148], [3.037, 0.696, 21.953], [3.083, 4.194, 19.791], [9.672, 5.82, 20.27], [1.793, 4.179, 23.538], [8.338, 2.434, 23.911], [3.15, 4.976, 15.119], [0.329, 7.683, 22.139], [3.86, 1.003, 18.385], [8.301, 7.684, 21.938], [9.034, 0.804, 19.439], [8.016, 3.627, 16.522], [9.34, 9.416, 20.258], [0.654, 9.429, 23.955], [6.357, 4.834, 16.799], [5.204, 9.785, 16.537], [2.734, 6.949, 12.356], [5.616, 1.906, 16.9], [0.618, 8.209, 11.595], [0.976, 10.322, 13.073], [0.967, 5.44, 16.619], [0.491, 8.646, 15.867], [8.768, 7.118, 13.774], [4.766, 3.647, 15.503], [3.915, 8.49, 16.598], [3.494, 7.851, 15.107], [9.373, 4.986, 13.225], [9.555, 6.951, 15.879], [4.33, 7.436, 17.984], [7.454, 8.099, 18.096], [1.719, 8.286, 13.987], [0.919, 3.795, 14.336], [5.01, 6.268, 12.212], [0.917, 2.162, 12.995], [8.68, 1.879, 15.736], [4.052, 0.76, 16.63], [4.118, 9.497, 20.34]]}, "structure_after_r2SCAN": {"cell_angstrom": [10.5, 10.5, 29.0], "elements": "O Si O O O O Si O O O Si O O O Si O O Si O Si O Si O O O Si O Si Si O Si Si O O O O Si O O O O O Si O O O O O Si Si Si Si O O O O O O O O Si O O Si Si Si O O Si O Si O Hf O O O Hf Hf Hf O O O Hf Hf O O O Hf Hf O O Hf O O O O Hf O O Hf Hf Hf O O O O O O Hf O Hf O O O O O Hf O Hf Hf O Hf O Hf O O O O O O Hf O Hf O O O O O Hf Hf O O O O O O O O O O O Y Ge O Y Y O O Y O Y Y O Ge O", "tags": "101011110110010110111010100010111101110000100001001010100100000101101100222222211122122112121111122112221122211121212121212121212211221212111211111111111111111111111", "positions_angstrom": [[4.379, 3.85, 12.298], [9.276, 6.598, 8.756], [0.985, 0.105, 10.166], [2.996, 5.014, 5.038], [7.992, 0.481, 13.508], [6.038, 6.93, 13.711], [8.295, 2.007, 13.946], [7.054, 8.944, 12.426], [1.563, 6.036, 6.77], [8.545, 6.008, 10.092], [0.256, 9.779, 11.366], [9.256, 2.443, 7.323], [2.486, 1.594, 8.763], [3.183, 9.833, 11.142], [8.118, 1.306, 7.212], [6.976, 0.871, 11.15], [2.996, 4.009, 10.013], [5.619, 5.34, 8.31], [2.997, 1.742, 11.273], [2.562, 0.58, 10.119], [6.946, 2.907, 14.235], [3.418, 9.474, 7.293], [5.06, 7.888, 10.646], [8.483, 7.932, 8.237], [3.915, 4.188, 17.688], [4.455, 5.193, 5.741], [5.246, 6.572, 5.379], [1.819, 4.564, 6.106], [1.581, 5.145, 14.812], [4.248, 5.209, 7.399], [3.776, 8.65, 10.192], [1.332, 4.033, 10.055], [2.646, 7.565, 9.681], [0.728, 3.217, 11.272], [0.328, 7.123, 8.702], [9.339, 2.63, 12.898], [7.801, 10.311, 12.05], [0.964, 5.586, 10.548], [0.644, 3.569, 8.61], [4.739, 2.2, 7.456], [10.146, 8.079, 6.328], [4.772, 8.794, 6.717], [7.34, 7.842, 13.608], [6.522, 4.073, 7.79], [7.016, 1.912, 6.178], [3.622, 9.763, 8.895], [6.17, 6.789, 7.837], [5.259, 2.476, 10.124], [5.922, 2.996, 6.699], [5.887, 7.631, 6.464], [6.827, 2.002, 10.008], [8.675, 8.676, 6.812], [3.213, 1.715, 14.653], [8.685, 10.321, 6.86], [9.17, 9.976, 11.237], [0.257, 4.085, 6.003], [2.465, 3.141, 6.627], [7.282, 5.076, 12.11], [2.119, 8.528, 7.146], [7.323, 1.287, 8.627], [10.026, 3.853, 7.456], [3.101, 0.407, 6.56], [5.366, 3.873, 5.439], [3.97, 3.052, 10.957], [0.922, 7.451, 7.208], [7.392, 4.9, 10.557], [7.738, 3.357, 10.159], [9.201, 5.213, 7.857], [1.717, 6.987, 10.875], [5.867, 5.287, 9.923], [3.167, 1.871, 7.308], [7.318, 8.254, 5.974], [9.47, 2.433, 21.948], [8.115, 9.437, 23.408], [2.864, 5.933, 23.418], [8.115, 5.932, 23.41], [9.483, 5.932, 21.941], [6.813, 4.18, 23.047], [9.482, 9.434, 21.939], [8.877, 4.924, 14.91], [3.811, 2.319, 19.802], [6.996, 6.013, 19.126], [1.568, 7.682, 23.048], [6.82, 7.683, 23.039], [1.796, 8.974, 18.614], [8.056, 0.697, 21.458], [5.665, 2.435, 23.476], [0.294, 9.388, 17.304], [7.98, 4.135, 19.313], [2.806, 4.175, 21.467], [5.983, 3.809, 19.091], [1.56, 0.685, 23.055], [8.943, 10.292, 17.182], [9.868, 7.56, 17.776], [6.631, 0.38, 18.476], [0.754, 6.324, 13.944], [5.392, 5.533, 17.935], [0.412, 2.433, 23.477], [5.335, 4.18, 21.663], [5.454, 2.041, 18.263], [7.071, 9.675, 16.699], [4.23, 5.933, 21.945], [0.087, 4.18, 21.665], [5.675, 5.938, 23.468], [7.622, 8.497, 15.13], [8.934, 4.728, 17.565], [2.819, 7.685, 21.464], [5.334, 0.687, 21.663], [4.218, 2.434, 21.954], [9.228, 2.538, 19.884], [2.444, 0.44, 19.336], [4.225, 5.924, 19.774], [5.676, 9.431, 23.469], [2.58, 9.819, 16.109], [5.345, 7.684, 21.651], [0.529, 0.627, 18.594], [6.813, 0.686, 23.046], [7.666, 2.522, 17.903], [4.23, 9.435, 21.947], [8.354, 7.558, 19.246], [2.856, 2.436, 23.436], [3.124, 7.671, 19.346], [8.057, 4.174, 21.459], [0.284, 5.387, 18.152], [0.423, 5.936, 23.472], [1.794, 6.159, 19.208], [2.864, 9.436, 23.419], [1.138, 3.694, 18.646], [0.086, 0.687, 21.664], [2.805, 0.697, 21.468], [2.867, 4.206, 19.34], [9.44, 5.831, 19.818], [1.562, 4.18, 23.054], [8.107, 2.435, 23.427], [3.17, 4.979, 14.775], [0.097, 7.684, 21.655], [3.543, 1.032, 17.768], [8.07, 7.685, 21.454], [8.725, 0.817, 18.993], [7.95, 3.642, 16.076], [9.098, 9.43, 19.786], [0.422, 9.43, 23.47], [6.172, 4.7, 16.301], [5.064, 9.803, 16.003], [2.73, 6.887, 12.125], [5.286, 1.9, 16.265], [0.633, 8.158, 11.369], [0.8, 10.315, 12.798], [0.957, 5.59, 16.293], [0.335, 8.691, 15.468], [8.778, 7.128, 13.354], [4.757, 3.52, 14.664], [3.821, 8.48, 16.072], [3.489, 7.748, 14.598], [9.536, 4.9, 12.879], [9.496, 6.942, 15.451], [4.145, 7.42, 17.477], [7.061, 8.174, 17.835], [1.656, 8.348, 13.682], [0.881, 3.839, 14.17], [4.906, 6.231, 12.116], [1.146, 2.074, 13.036], [8.941, 2.008, 15.435], [3.793, 0.765, 16.0], [3.892, 9.51, 19.863]]}, "run_times": ["melt and quench of 2 cells with the learned potential PET-MAD, 64 runs (165 atoms): 2,286 to 6,324 s each on 4 vCPUs (AMD EPYC, Intel Xeon).", "r²SCAN relaxation, 128 runs (165 atoms): 93 to 1,275 s each on 16 vCPUs (AMD EPYC, Intel Xeon).", "HSE06 single point, 4 runs (165 atoms): 415 to 929 s each on 16 vCPUs (AMD EPYC, Intel Xeon)."]}